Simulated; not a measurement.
{"formula": "Y2CuGe3", "space_group": "Pmm2", "property": "plasma frequency and Fermi velocity", "method": {"name": "r²SCAN", "program": "The DFT code and BoltzTraP2 26.3.1", "known_error": "In our tests on 28 metals, its plasma frequencies missed the measured ones by 13% in the median and were mostly too high, most of all in the magnets Fe and FeSn, at 1.7 and 2.6 times the measured."}, "notes": ["BoltzTraP2 interpolated the bands from 288 irreducible k-points. The sums over the Fermi surface are at 300 K, without spin–orbit coupling. The plasma frequency is Drude's, unscreened. All electrons are taken to have one mean free path λ, which isn't calculated. Correlations that make electrons heavier are left out."], "values": {"plasma_frequency_eV": 3.96, "rms_fermi_velocity_1e5_m_per_s": 5.65, "resistivity_times_mean_free_path_1e-16_ohm_m2": 18.9, "lowest_plasma_frequency_eV": 3.42, "highest_plasma_frequency_eV": 4.65, "resistivity_times_mean_free_path_along_best_axis_1e-16_ohm_m2": 14.6, "resistivity_times_mean_free_path_along_worst_axis_1e-16_ohm_m2": 24.2}, "structure": {"cell": {"a": 4.065, "b": 4.197, "c": 7.027}, "sites": [["Y", "1a", 0, 0, 0], ["Y", "1b", 0, 0.5, 0.4946], ["Cu", "1c", 0.5, 0, 0.6736], ["Ge", "1c", 0.5, 0, 0.3446], ["Ge", "1d", 0.5, 0.5, 0.1612], ["Ge", "1d", 0.5, 0.5, 0.814]], "relaxed_in": "r²SCAN", "starting_structure": "a calculated one from the Alexandria database"}, "ground_state": {"method": "r²SCAN", "program": "dft", "energy_above_hull_meV_per_atom": 48, "magnetic_order": "none"}, "notes_on_the_results": {"notes": ["The plasma frequency is 4.65 eV along b, 3.71 along a and 3.42 along c, with a root mean square of 3.96. On their own k-mesh, these sums have 0.38 states per eV and atom at the Fermi level.", "The resistivity times λ is 14.6 × 10⁻¹⁶ Ω m² along b, 20.4 along a and 24.2 along c, with a harmonic mean of 18.9.", "The remaining notes are on the crystal's structure and ground state.", "Another structure of this formula, one from Alexandria in space group Fmmm, lies 31 meV per atom below the crystal."]}, "run_times": {"this_property": ["r²SCAN single point with band energies (6 atoms, 392 k-points, bands at 120 k-points): 41 s on 4 vCPUs (Intel Xeon).", "r²SCAN single point with band energies, 2 runs (6 atoms, 392 k-points): 12 s (bands at 288 k-points) and 20 s (bands at 320 k-points) on 16 vCPUs (Intel Xeon).", "BoltzTraP2, band interpolation and Boltzmann transport, 2 runs (6 atoms, 3 bands): 6 s (120 irreducible k-points) and 7 s (288 irreducible k-points) on 4 vCPUs (AMD EPYC).", "Together these used 12 vCPU-minutes."]}}